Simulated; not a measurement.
{"formula": "Cs3CdBr5", "space_group": "I4/mcm", "property": "band gap under pressure", "method": {"name": "r²SCAN+rVV10, from cells of slightly less and more volume with the shape and atoms relaxed, at 0 K", "program": "dft", "known_error": "In our tests of r²SCAN on nine mostly stiff crystals without moments, the gap's dE/d ln V was on average 1.0 eV from the measured one and its dE/dP 7 meV per GPa, though a soft crystal's error per GPa can be many times that."}, "notes": ["The remaining notes are on the crystal's structure and ground state.", "The gap of a halide in r²SCAN+rVV10 is typically 25 to 35% too narrow, by our tests."], "caution": "Some of these results are doubtful; see the notes after them.", "structure": {"cell": {"a": 9.419, "c": 15.826}, "sites": [["Cs", "4a", 0, 0, 0.25], ["Cs", "8h", 0.1526, 0.6526, 0], ["Cd", "4b", 0, 0.5, 0.25], ["Br", "4c", 0, 0, 0], ["Br", "16l", 0.155, 0.655, 0.3489]], "relaxed_in": "r²SCAN+rVV10", "starting_structure": "a measured one from the Crystallography Open Database"}, "values": {"gap_slope_with_pressure_meV_per_GPa": 53.0, "gap_slope_with_log_volume_eV": -0.72, "least_direct_gap_slope_with_log_volume_eV": -0.71, "hydrostatic_bulk_modulus_GPa": 13.5}, "ground_state": {"method": "r²SCAN+rVV10", "program": "dft", "energy_above_hull_meV_per_atom": 12, "band_gap_eV": 3.66, "magnetic_order": "none"}, "notes_on_the_results": {"notes": ["With 2% less and more volume (steps of 0.02 in ln V), and the shape and atoms relaxed, the pressure changes by +0.29 and −0.26 GPa, which is a bulk modulus of 13.5 GPa. Each 1% of volume changes a by 0.40% and c by 0.20%.", "The r²SCAN+rVV10 gap changes by +14 meV when squeezed and by −14 meV when stretched, so dE/d ln V is −0.72 eV and dE/dP is 53.0 meV per GPa.", "The gap stays direct, so the least direct gap has nearly the same slope.", "A slope of under 1 eV in the volume is within the method's error, so even its sign is unsure."]}, "run_times": {"this_property": ["r²SCAN+rVV10 relaxation in a fixed cell, 5 runs (18 atoms, 75 k-points): from 12 s (1 step) to 18 s (3 steps) on 16 vCPUs (AMD EPYC), summing to 71 s.", "r²SCAN+rVV10 single point with band energies, 3 runs (18 atoms, 16 k-points): from 9 s (bands at 25 k-points) to 14 s (bands at 26 k-points) on 16 vCPUs (AMD EPYC), summing to 35 s.", "Together these used 28 vCPU-minutes."]}}